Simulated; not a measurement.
{"formula": "Rb3AgZn2F9", "space_group": "P-3m1", "property": "magnetic ordering temperature, exchange couplings and magnons", "method": {"name": "r²SCAN linear response, with a classical Monte Carlo", "program": "The DFT code and UppASD 6.0.2"}, "notes": ["These values belong to the calculated collinear order, which may well not be the real one, and another order would have others.", "The spins are turned slightly, with all the electrons free to relax, and the energy is mapped on E = −Σ J e·e over pairs of unit vectors, so a positive J favours parallel spins.", "The Curie–Weiss temperature is much rougher than an ordering temperature, and can have the wrong sign where couplings compete.", "A coupling's neighbours are the number of such pairs that an atom of its first site has, on average.", "The remaining notes are on the crystal's structure and ground state.", "Without a U, r²SCAN can turn an insulating oxide or halide with moments into a metal.", "r²SCAN can give a metal moments that are too large, or that the real one lacks, and can choose the wrong order."], "caution": "Some of these results are doubtful; see the notes after them.", "structure": {"cell": {"a": 5.918, "c": 7.28}, "sites": [["Rb", "1a", 0, 0, 0], ["Rb", "2d", "1/3", "2/3", 0.3365], ["Ag", "1b", 0, 0, 0.5], ["Zn", "2d", "1/3", "2/3", 0.8442], ["F", "3e", 0.5, 0, 0], ["F", "6i", 0.1754, 0.8246, 0.6802]], "relaxed_in": "r²SCAN", "starting_structure": "a calculated one from the Alexandria database"}, "values": {"curie_temperature_K": 108, "mean_field_temperature_K": 222, "curie_weiss_temperature_K": 222, "model_keeps_the_order": true, "magnon_bandwidth_meV": 184, "mean_spins_with_what_they_induce_μB": {"Ag": 1.01}, "chief_couplings": [{"pair": "Ag–Ag", "distance_Å": 5.92, "neighbours": 6, "J_meV": 10.1}, {"pair": "Ag–Ag", "distance_Å": 9.38, "neighbours": 12, "J_meV": 0.11}, {"pair": "Ag–Ag", "distance_Å": 10.25, "neighbours": 6, "J_meV": -0.49}]}, "ground_state": {"method": "r²SCAN", "program": "dft", "energy_above_hull_meV_per_atom": 18, "magnetic_order": "ferromagnetic", "kind_of_order_is_decided_in_this_method": false}, "notes_on_the_results": {"notes": ["An oxide or a halide without a gap is often a false metal, whose couplings can be far from the real crystal's.", "In this calculation it is a metal. Divalent silver is like divalent copper, for which KCuF₃ came out over four times too warm, and it has hardly been tested here.", "All of one atom's couplings add up to: Ag +57.5 meV. The model fades them out between 12 and 24 Å, and each sum is of the faded ones, though the chief couplings are given whole.", "In the model this order is stable against every small turn, so no spiral, canting or other order lies lower.", "In one direction its order has next to no stiffness, since its layers or chains are hardly coupled or since couplings cancel, and a lone layer or chain of such spins never quite orders. So the Monte Carlo's figure is only an estimate: the temperature at which the order spreads across the finite sample that was simulated, or across one of its layers. Whether and where the real crystal orders would depend on its anisotropy and on quantum fluctuations, which are left out.", "The magnons are from linear spin-wave theory without anisotropy, and the stiffness D of ħω = Dq² is 149 meV Å², the geometric mean of three principal values that run from 4.9 to 820. That is an exchange stiffness A of 0.27 pJ/m. But the long waves depend too much on distant couplings for that to be given as a value. The higher magnons would be broadened by the electrons' spin flips. The model holds these small moments at a fixed size, so its magnons may be far off.", "The response is on a k-mesh of 525 points, with a smearing of 0.1 eV.", "Moments this small change their size as they turn, which the model leaves out, so the temperatures may be wrong by a factor of two or more.", "A metal's distant couplings converge slowly. In our test on 142 metals of up to 16 atoms, by the force theorem, a k-mesh 1.5 times as fine, with the couplings faded out by 36 Å, changed the mean-field temperature by a median 1%. It changed those stiffnesses and magnon speeds that we would give as values by a median 3%, and one in ten by over 14%, and it reversed the order's stability against small turns in 9 of the metals.", "The remaining notes are on the crystal's structure and ground state.", "The magnetic order is undecided, since the lowest states are too close to rank with confidence.", "The Ag ions lie on a symmetry axis and, by a rough count from the net moment, may have their d level partly filled. Uniform strains that split it led to no clearly lower state, but no run started from a Jahn–Teller distortion that alternates from ion to ion. So r²SCAN could have missed a gap that needs such a distortion, or an order of the orbitals or charges.", "The ground state's Fermi level lies about 0.3 eV below a gap of about 3.6 eV, with 1 hole between them for every 15 atoms."]}, "run_times": {"this_property": ["r²SCAN single point with exchange couplings (15 atoms, 525 k-points, spin-polarised): 8.6 min on 8 vCPUs (Intel Xeon).", "UppASD, classical Heisenberg Monte Carlo temperature scan with the model's ground state and spin waves (1 spin and 129 couplings per cell, supercells of some thousands of spins): 4.2 min on 2 vCPUs (AMD EPYC).", "Together these used 77 vCPU-minutes."]}}